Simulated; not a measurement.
{"formula": "MgZr7", "space_group": "Fm-3m", "property": "optical response and colour of a metal", "method": {"name": "r²SCAN", "program": "dft", "known_error": "In our tests on 21 metals, its reflectance near 633 nm missed the measured one by 4 percentage points in the median, but by 19 to 28 in copper, TiN and AuAl₂, and in an earlier test by 38 in VN."}, "notes": ["The spectrum is that of independent particles, without local fields or spin–orbit coupling. The free electrons' damping isn't calculated, but taken as 0.1 eV. The transitions between bands are smeared by 0.1 eV, and their lifetimes, which would smooth peaks and dips, are left out.", "A reflectance is a flat surface's at normal incidence, and the colour is that of its mirror reflection in daylight. They and ε are means over polarisations. The film is free-standing and has that mean ε, and the sunlight is AM1.5G. The sphere is far smaller than the wavelength, and a value for a range is a mean over photon energy.", "The lowest plasmon is taken as the first energy at which ε₁ rises through zero with an ε₂ under 2, or under 5 if that zero is sharp. The strongest peak of energy loss can lie far higher. Over 8 eV ε₁ often grazes zero, so the plasmon can be many eV wide, and another zero could have counted. Its energy hasn't been tested against measurement."], "structure": {"cell": {"a": 9.037}, "sites": [["Mg", "4a", 0, 0, 0], ["Zr", "4b", 0.5, 0.5, 0.5], ["Zr", "24d", 0, 0.25, 0.25]], "relaxed_in": "r²SCAN", "starting_structure": "a calculated one from the Alexandria database"}, "values": {"unscreened_plasma_energy_of_free_electrons_eV": 3.92, "lowest_plasmon_eV": 15.55, "interband_onset_eV": null, "reflectance_percent": {"450 nm": 52, "550 nm": 55, "633 nm": 60, "650 nm": 62}, "permittivity_at_633_nm": {"ε1": -6.6, "ε2": 17}, "interband_ε2": {"0.5 eV": 91, "0.75 eV": 58, "1 eV": 35, "1.25 eV": 34, "1.5 eV": 31, "2 eV": 17, "3 eV": 16, "5 eV": 6.6}, "plasmonic_quality_−ε1/ε2_at_633_nm": 0.38, "colour_CIELAB": {"L*": 79, "a*": 2, "b*": 2, "C*": 3}, "sunlight_absorbed_by_an_opaque_piece_percent": 36, "daylight_through_a_10_nm_film_percent": 25, "absorption_of_a_small_sphere_in_water_um2_per_um3": {"400 to 700 nm": 16, "700 to 1350 nm": 4.4}, "mean_interband_ε2_from_800_to_2500_nm": 46}, "ground_state": {"method": "r²SCAN", "program": "dft", "energy_above_hull_meV_per_atom": 101, "magnetic_order": "none"}, "notes_on_the_results": {"notes": ["With the transitions between bands, the lowest plasmon lies at 15.55 eV, where the mean ε₁ rises through zero and ε₂, with the free electrons' part, is 0.46.", "The mean ε₂ of the transitions between bands is already over 1 at 0.3 eV, the lowest energy that is looked at, so no onset is given. A clear window, in which it stays under 1 just above the plasmon, is looked for only where the plasmon lies under 5 eV.", "The absorption of a small sphere of it in water has no strong, clear peak between 0.5 and 5 eV, but rises to 81 μm² per μm³ by 5 eV. The sphere's plasmon needs ε₁ near −3.5 and a small ε₂."]}, "run_times": {"this_property": ["r²SCAN single point with independent-particle optics (8 atoms, 7×7×7 k-mesh, 138 bands, k·p interpolation between the k-points): 36 s on 4 vCPUs (AMD EPYC)."]}}